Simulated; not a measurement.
{"formula": "YScMg", "space_group": "Cmcm", "property": "magnetic moments under pressure", "method": {"name": "r²SCAN, from cells of slightly less and more volume with the shape and atoms relaxed, at 0 K", "program": "dft", "known_error": "In our tests of r²SCAN on three strongly magnetic metals, the net moment's fall with pressure was within 12% of the measured one in two of them, but three times too small in YFe₂, and in 29 crystals whose d ln m/d ln V was 1 or more, another meta-GGA found no magnetic order in half, and typically differed by a factor of two in the rest."}, "caution": "The crystal's structure or ground state is in some doubt; see the notes after the results.", "values": {"log_moment_slope_with_log_volume": 0.11, "hydrostatic_bulk_modulus_GPa": 47.0}, "structure": {"cell": {"a": 3.535, "b": 16.68, "c": 5.445}, "sites": [["Y", "4c", 0, 0.096, 0.25], ["Sc", "4c", 0, 0.7715, 0.25], ["Mg", "4c", 0, 0.4288, 0.25]], "relaxed_in": "r²SCAN", "starting_structure": "a calculated one from the Alexandria database"}, "ground_state": {"method": "r²SCAN", "program": "dft", "energy_above_hull_meV_per_atom": 35, "magnetic_order": "ferromagnetic"}, "notes_on_the_results": {"notes": ["With 2% less and more volume (steps of 0.02 in ln V), and the shape and atoms relaxed, in the same magnetic order, the pressure changes by +0.97 and −0.91 GPa, which is a bulk modulus of 47.0 GPa. Each 1% of volume changes a by 0.30%, b by 0.36% and c by 0.34%.", "The integral of the spin density's size, which is 0.37 μB per atom, changes by −0.23% when squeezed and by +0.21% when stretched, so d ln m/d ln V is 0.11. The net moment changes by −0.003 and +0.003 μB per formula unit.", "The remaining notes are on the crystal's structure and ground state.", "DFT often gives a metal weak moments that the real one lacks, so this one's may not be real."]}, "run_times": {"this_property": ["r²SCAN relaxation in a fixed cell, 8 runs (6 atoms, 560 k-points, spin-polarised): from 16 s (3 steps) to 46 s (4 steps) on 16 vCPUs, summing to 4.3 min."]}}